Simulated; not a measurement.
{"formula": "NaMn(SO4)2", "space_group": "C2/m", "property": "refractive index and optical absorption", "method": {"name": "r²SCAN+U by independent particles, moved to HSE06's gap, without excitons, local fields, phonons or spin–orbit coupling", "program": "dft", "known_error": "We have no test on magnets, and in our tests on 54 other crystals with direct gaps over 1.2 eV, it missed the refractive index measured below the gap by 3% on average."}, "notes": ["The onsets share the error of HSE06's gap. In our tests on 44 magnetic insulators of 3d metals, HSE06 missed the measured gap, mostly an edge of absorption, by 0.7 eV on average, and was usually too wide.", "The remaining notes are on the crystal's structure and ground state.", "In our tests on oxides, the gap in r²SCAN with a U missed measured ones by 0.5 eV on average, and was about as often too wide as too narrow.", "r²SCAN+U can choose the wrong magnetic order, or give one to a crystal that really has none."], "caution": "Some of these results are doubtful; see the notes after them.", "structure": {"cell": {"a": 7.802, "b": 5.271, "c": 7.117, "beta": 93.98}, "sites": [["Na", "2a", 0, 0, 0], ["Mn", "2c", 0, 0, 0.5], ["S", "4i", 0.3638, 0, 0.7257], ["O", "4i", 0.2391, 0, 0.5541], ["O", "4i", 0.2819, 0, 0.9006], ["O", "8j", 0.0273, 0.2702, 0.2897]], "relaxed_in": "r²SCAN+U (U = 1.7 eV on Mn)", "starting_structure": "a calculated one, made by putting other elements into a structure from the Materials Project or the Crystallography Open Database and relaxing it with the learned potential PET-OMat"}, "values": {"refractive_index_at_long_wavelengths": 1.73, "electronic_permittivity": 2.99, "refractive_index_at_589_nm": 1.78, "refractive_index_at_589_nm_by_polarisation": {"at 23° from b": 1.72, "at 27° from c": 1.73, "at 21° from a": 1.89}, "birefringence_at_long_wavelengths": 0.132, "birefringence_at_589_nm": 0.176, "abbe_number": 13, "onset_of_direct_absorption_at_1_per_μm_eV": 2.86, "onset_above_band_gap_eV": 0.1, "onset_of_direct_absorption_at_10_per_μm_eV": 3.81, "direct_absorption_at_589_nm_per_μm": 0, "efficiency_of_an_ideal_solar_cell_0.5_μm_thick_by_direct_absorption_percent": 4.3}, "ground_state": {"method": "r²SCAN+U", "program": "dft", "energy_above_hull_meV_per_atom": 0, "magnetic_order": "antiferromagnetic"}, "notes_on_the_results": {"notes": ["Every transition is moved up by 1.48 eV, which makes the least direct gap 2.86 eV, as in HSE06. The band gap in HSE06 is 2.76 eV, and without phonons nothing is absorbed between the two.", "The transition across r²SCAN+U's least direct gap is forbidden or nearly so: its Kane energy 2|p|²/m is under 0.01 eV. No transition at that point up to 3.0 eV higher has a mean Kane energy of 1 eV.", "Some polarisation reaches 1 per μm at 2.86 eV, but from 3.09 to 3.32 eV none does, and only at 3.43 eV do they all. The first polarisation lies at 21° from a and the last at 23° from b, 50° apart. In between, the strongest absorption falls back to 0.02 per μm, at 3.13 eV.", "Up to 10 eV, the mean ε₂, smoothed by 0.1 eV, has 6 peaks, of which the lowest in energy and the most prominent are 0.44 at 3.0 eV, 2.3 at 4.1 eV, 2.4 at 6.4 eV and 0.95 at 8.1 eV.", "Sunlight (AM1.5G) offers 3.4 mA/cm² above the band gap of 2.76 eV, of which a film 500 nm thick on a mirror, with no reflection at its front, absorbs 1.9 by direct transitions. With only the radiative loss of a perfect absorber with that gap, a film's efficiency would be 4.3%. That is as uncertain as the absorption near the edge.", "The shift exceeds the gap that it corrects, so the strength of the absorption near the edge is uncertain. Where that absorption is strong, the index is uncertain too, even at long wavelengths. In a magnet one shift for all transitions is crude, and those within an ion's own shell, which colour many such crystals, are missing.", "A weaker band lies below the main absorption, and the onset at 1 per μm may be either's."]}, "run_times": {"this_property": ["HSE06 single point with band energies (24 atoms, 45 k-points, bands at 8 k-points, spin-polarised): 86 s on 16 vCPUs (AMD EPYC).", "r²SCAN+U single point with independent-particle optics (24 atoms, 144 k-points, 72-point k-mesh for the optics, 160 bands, k·p interpolation between the k-points, spin-polarised): 1.7 min on 16 vCPUs (AMD EPYC).", "r²SCAN+U single point with independent-particle optics (24 atoms, 144 k-points, 1 k-point for the optics, 41 empty bands, spin-polarised): 61 s on 16 vCPUs (AMD EPYC).", "Together these used 66 vCPU-minutes."]}}